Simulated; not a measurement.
{"series": "Selective deposition: each inhibitor on amorphous SiO₂ with 4.1 OH per nm²", "what_changes": "the inhibitor", "about": "These values are gathered from the members' own records, and the series may have further members that aren't given here. A pair of members is compared in the methods that have both. The methods disagree on it if two put it in opposite orders, each by more than any stated margin, and it's otherwise too close to tell if one is within that margin. Signs are counted likewise. A percentage is null where the mean size is within the margin. Agreement between methods doesn't show that they're right.", "quantities": [{"quantity": "the whole molecule's adsorption energy, in eV", "methods_and_checks": ["Plane-wave PAW DFT on slabs in the DFT code. Learned potentials proposed the structures, r²SCAN+rVV10 converged them, and any other method is a single point on those. Energies have no zero-point terms. The fastest of the searched reactions is taken for each member, by transition-state theory at 250 °C and 10 Pa, so its sort can change along the series. No rate can exceed the gas's collisions with a site. A star marks what is bound to the surface, and an amorphous face is one small patch, whose sites may not be typical. A product can fall back until its by-product leaves, or until a further step uses it up, which is assumed to take a second. An H atom that splits off an arriving molecule on a metal is assumed not to return. This method's transition states missed our check against measurements: r²SCAN+rVV10 put 18 of 19, mostly of small molecules on silicon and metals, lower against the gas than experiments do, and was off by 0.38 eV on average (76% of their mean size, or 3.7 decades in a rate at 250 °C), and rev-vdW-DF2 by 0.30 eV (59%). A second check judged r²SCAN+rVV10's mean errors by pass marks that we fixed beforehand. Its measurements are mostly of small molecules, and its desorptions mostly of weakly bound ones, near 200 K. The 55 free-energy barriers to desorption from metals were 22% off, mostly too high, which passes, but is no better than guessing one value for all (rev-vdW-DF2 was 30% off, mostly too low, and misses). Without Au and Ag r²SCAN+rVV10's error is 32%, which would miss. The 31 on bare oxides and graphite were 18% off, which passes (rev-vdW-DF2 was 29% off, and misses). The 20 prefactors of desorption were 1.5 decades off, mostly too high, which only just passes, but is no better than guessing one value for all. The 16 free-energy barriers to a first reaction on metals were 26% off, mostly too low, which misses (rev-vdW-DF2 was 26% off, mostly too low, and misses). The 14 free-energy barriers to a layer's decomposition on metals were 51% off, mostly too high, which misses, and is no better than guessing one value for all (rev-vdW-DF2 was 50% off, and misses). The worst was four times too high, in a perfect layer that left its fragments no free site, and 3 more layers gave no value. The 10 chances that a precursor reacts at a collision were 4.2 decades off, too high in 8, which misses, and is no better than guessing one value for all (rev-vdW-DF2 was 4.0 decades off, too high in 8, and misses). About half of those references are our estimates from the dose that saturates a face, whereas the calculation is for its best site. The 12 chances that H₂ or CH₄ reacts at a collision with a metal were 1.6 decades off, too high in 12, which passes (rev-vdW-DF2 was 1.0 decades off, too high in 10, and passes). The 43 full layers' densities were 27% off, which misses. On metals the outcome was right for 42 of 43 molecules that react on heating, and 18 of 27 that leave whole, which misses. Another 5 of its slowest cases hadn't ended. No rate was checked for a precursor of Mo, Ru or Hf, on a native oxide, or for any precursor on a layer. These are calculated steps on ideal slabs, and no forecast of whether or where a film grows, even where the methods agree. A rule that we built on such steps called 22 of 50 published cases of selective deposition rightly (44%), where always saying “no selectivity” gets 25."], "members": [{"member": "APTES [(3-aminopropyl)triethoxysilane]", "r²SCAN+rVV10": -1.75, "rev-vdW-DF2": -1.67, "optB88-vdW": -2.03, "HSE06-D3(BJ)": -1.82, "ωB97M-V": -1.76}, {"member": "AcOH [acetic acid]", "r²SCAN+rVV10": -1.1, "rev-vdW-DF2": -1.05, "optB88-vdW": -1.18, "HSE06-D3(BJ)": -1.12, "ωB97M-V": -1.06}, {"member": "BuCCH [1-hexyne]", "r²SCAN+rVV10": -0.96, "rev-vdW-DF2": -0.89, "optB88-vdW": -1.14, "HSE06-D3(BJ)": -1.02, "ωB97M-V": -0.97}, {"member": "BuCHCH₂ [1-hexene]", "r²SCAN+rVV10": -0.8, "rev-vdW-DF2": -0.67, "optB88-vdW": -0.98, "HSE06-D3(BJ)": -0.82}, {"member": "BuCN [pentanenitrile]", "r²SCAN+rVV10": -1.25, "rev-vdW-DF2": -1.19, "optB88-vdW": -1.45, "HSE06-D3(BJ)": -1.32, "ωB97M-V": -1.25}, {"member": "BuNH₂ [butylamine]", "r²SCAN+rVV10": -1.31, "rev-vdW-DF2": -1.29, "optB88-vdW": -1.5, "HSE06-D3(BJ)": -1.35, "ωB97M-V": -1.23}, {"member": "BuPO₃H₂ [butylphosphonic acid]", "r²SCAN+rVV10": -1.62, "rev-vdW-DF2": -1.52, "optB88-vdW": -1.73, "HSE06-D3(BJ)": -1.7, "ωB97M-V": -1.57}, {"member": "BuSH [butanethiol]", "r²SCAN+rVV10": -0.94, "rev-vdW-DF2": -0.9, "optB88-vdW": -1.14, "HSE06-D3(BJ)": -1.03, "ωB97M-V": -0.94}, {"member": "CF₃COOH [trifluoroacetic acid]", "r²SCAN+rVV10": -1.03, "rev-vdW-DF2": -0.92, "optB88-vdW": -1.11, "HSE06-D3(BJ)": -0.98, "ωB97M-V": -0.98}, {"member": "CF₃C₂H₄SH [3,3,3-trifluoropropanethiol]", "r²SCAN+rVV10": -0.82, "rev-vdW-DF2": -0.69, "HSE06-D3(BJ)": -0.76, "ωB97M-V": -0.84}, {"member": "C₆H₆ [benzene]", "r²SCAN+rVV10": -0.66, "rev-vdW-DF2": -0.61, "optB88-vdW": -0.84, "HSE06-D3(BJ)": -0.78, "ωB97M-V": -0.7}, {"member": "EtI [iodoethane]", "r²SCAN+rVV10": -0.75, "rev-vdW-DF2": -0.73, "optB88-vdW": -0.93, "HSE06-D3(BJ)": -0.88, "ωB97M-V": -0.76}, {"member": "EtOH [ethanol]", "r²SCAN+rVV10": -1.0, "rev-vdW-DF2": -0.98, "optB88-vdW": -1.11, "HSE06-D3(BJ)": -1.01, "ωB97M-V": -0.96}, {"member": "EtSH [ethanethiol]", "r²SCAN+rVV10": -0.8, "rev-vdW-DF2": -0.8, "optB88-vdW": -0.97, "HSE06-D3(BJ)": -0.91, "ωB97M-V": -0.79}, {"member": "Et₂S [diethyl sulfide]", "r²SCAN+rVV10": -0.97, "rev-vdW-DF2": -0.97, "optB88-vdW": -1.18, "HSE06-D3(BJ)": -1.1, "ωB97M-V": -0.96}, {"member": "Et₂S₂ [diethyl disulfide]", "r²SCAN+rVV10": -1.04, "rev-vdW-DF2": -1.01, "optB88-vdW": -1.28, "HSE06-D3(BJ)": -1.19, "ωB97M-V": -1.06}, {"member": "FC₆H₄NH₂ [4-fluoroaniline]", "r²SCAN+rVV10": -1.14, "rev-vdW-DF2": -1.07, "optB88-vdW": -1.34, "HSE06-D3(BJ)": -1.21, "ωB97M-V": -1.15}, {"member": "HBpin [pinacolborane]", "r²SCAN+rVV10": -1.01, "rev-vdW-DF2": -0.98, "optB88-vdW": -1.21, "HSE06-D3(BJ)": -1.07, "ωB97M-V": -1.03}, {"member": "HCOOH [formic acid]", "r²SCAN+rVV10": -0.91, "optB88-vdW": -0.94, "HSE06-D3(BJ)": -0.9, "ωB97M-V": -0.86}, {"member": "Hacac [acetylacetone (enol)]", "r²SCAN+rVV10": -1.15, "rev-vdW-DF2": -1.07, "optB88-vdW": -1.32, "HSE06-D3(BJ)": -1.18, "ωB97M-V": -1.15}, {"member": "HexSH [hexanethiol]", "r²SCAN+rVV10": -1.04, "rev-vdW-DF2": -0.99, "optB88-vdW": -1.29, "HSE06-D3(BJ)": -1.16, "ωB97M-V": -1.05}, {"member": "Hhfac [hexafluoroacetylacetone (enol)]", "r²SCAN+rVV10": -0.92, "rev-vdW-DF2": -0.8, "HSE06-D3(BJ)": -0.84, "ωB97M-V": -0.91}, {"member": "Hthd [2,2,6,6-tetramethyl-3,5-heptanedione (enol)]", "r²SCAN+rVV10": -1.26, "rev-vdW-DF2": -1.15, "optB88-vdW": -1.53, "HSE06-D3(BJ)": -1.34, "ωB97M-V": -1.33}, {"member": "IMe [1,3-dimethylimidazol-2-ylidene]", "note": "No bound state of the whole molecule was found."}, {"member": "IiPr [1,3-diisopropylimidazol-2-ylidene]", "r²SCAN+rVV10": -1.64, "rev-vdW-DF2": -1.61, "optB88-vdW": -1.89, "HSE06-D3(BJ)": -1.73, "ωB97M-V": -1.66}, {"member": "MeSH [methanethiol]", "r²SCAN+rVV10": -0.67, "rev-vdW-DF2": -0.67, "optB88-vdW": -0.79, "HSE06-D3(BJ)": -0.76, "ωB97M-V": -0.65}, {"member": "MeSO₃H [methanesulfonic acid]", "r²SCAN+rVV10": -1.24, "rev-vdW-DF2": -1.16, "optB88-vdW": -1.35, "HSE06-D3(BJ)": -1.32, "ωB97M-V": -1.25}, {"member": "NMe₃ [trimethylamine]", "r²SCAN+rVV10": -1.02, "rev-vdW-DF2": -1.01, "optB88-vdW": -1.14, "HSE06-D3(BJ)": -1.04, "ωB97M-V": -0.93}, {"member": "OctSH [1-octanethiol]", "note": "Its cell is the wider one.", "r²SCAN+rVV10": -1.04, "rev-vdW-DF2": -1.0, "optB88-vdW": -1.32, "HSE06-D3(BJ)": -1.18, "ωB97M-V": -1.04}, {"member": "PhCOOH [benzoic acid]", "r²SCAN+rVV10": -1.45, "rev-vdW-DF2": -1.35, "optB88-vdW": -1.63, "HSE06-D3(BJ)": -1.53, "ωB97M-V": -1.42}, {"member": "PhNMe₂ [N,N-dimethylaniline]", "r²SCAN+rVV10": -1.1, "rev-vdW-DF2": -1.02, "optB88-vdW": -1.33, "HSE06-D3(BJ)": -1.19, "ωB97M-V": -1.12}, {"member": "PhPO₃H₂ [phenylphosphonic acid]", "r²SCAN+rVV10": -1.68, "rev-vdW-DF2": -1.58, "optB88-vdW": -1.89, "HSE06-D3(BJ)": -1.85, "ωB97M-V": -1.7}, {"member": "PhSH [benzenethiol]", "r²SCAN+rVV10": -0.94, "rev-vdW-DF2": -0.9, "optB88-vdW": -1.17, "HSE06-D3(BJ)": -1.11, "ωB97M-V": -0.98}, {"member": "Si(nBu)(OH)₃ [butyltrihydroxysilane]", "r²SCAN+rVV10": -1.39, "rev-vdW-DF2": -1.3, "optB88-vdW": -1.59, "HSE06-D3(BJ)": -1.47, "ωB97M-V": -1.37}, {"member": "Si(nPr)(OMe)₃ [trimethoxy(propyl)silane]", "r²SCAN+rVV10": -1.42, "rev-vdW-DF2": -1.36, "optB88-vdW": -1.7, "HSE06-D3(BJ)": -1.54, "ωB97M-V": -1.47}, {"member": "Si(nPr)Cl₃ [trichloro(propyl)silane]", "r²SCAN+rVV10": -0.82, "rev-vdW-DF2": -0.78, "optB88-vdW": -1.09, "HSE06-D3(BJ)": -0.99, "ωB97M-V": -0.88}, {"member": "SiH₃(nBu) [butylsilane]", "r²SCAN+rVV10": -0.71, "rev-vdW-DF2": -0.67, "optB88-vdW": -0.94, "HSE06-D3(BJ)": -0.83, "ωB97M-V": -0.77}, {"member": "SiMe(NMe₂)₃ [tris(dimethylamino)(methyl)silane]", "r²SCAN+rVV10": -1.27, "rev-vdW-DF2": -1.18, "optB88-vdW": -1.46, "HSE06-D3(BJ)": -1.28, "ωB97M-V": -1.21}, {"member": "SiMe₂(C₂H₄CF₃)(NMe₂) [(dimethylamino)dimethyl(3,3,3-trifluoropropyl)silane]", "r²SCAN+rVV10": -1.16, "rev-vdW-DF2": -1.11, "optB88-vdW": -1.39, "HSE06-D3(BJ)": -1.23, "ωB97M-V": -1.11}, {"member": "SiMe₂(NMe₂)₂ [bis(dimethylamino)dimethylsilane]", "r²SCAN+rVV10": -1.3, "rev-vdW-DF2": -1.23, "optB88-vdW": -1.45, "HSE06-D3(BJ)": -1.28, "ωB97M-V": -1.21}, {"member": "SiMe₂(nBu)(NMe₂) [butyl(dimethylamino)dimethylsilane]", "r²SCAN+rVV10": -1.21, "rev-vdW-DF2": -1.17, "optB88-vdW": -1.47, "HSE06-D3(BJ)": -1.28, "ωB97M-V": -1.17}, {"member": "SiMe₂(nOct)(NMe₂) [(dimethylamino)dimethyl(octyl)silane]", "note": "Its cell is the wider one. The bound molecule comes within 2.9 Å of its periodic image, so its energy includes that contact.", "r²SCAN+rVV10": -1.35, "rev-vdW-DF2": -1.29, "optB88-vdW": -1.67, "HSE06-D3(BJ)": -1.47, "ωB97M-V": -1.33}, {"member": "SiMe₂(tBu)(NMe₂) [(tert-butyl)(dimethylamino)dimethylsilane]", "r²SCAN+rVV10": -1.06, "rev-vdW-DF2": -1.01, "optB88-vdW": -1.28, "HSE06-D3(BJ)": -1.14, "ωB97M-V": -1.05}, {"member": "SiMe₂Cl₂ [dichlorodimethylsilane]", "r²SCAN+rVV10": -0.78, "rev-vdW-DF2": -0.75, "optB88-vdW": -0.99, "HSE06-D3(BJ)": -0.93, "ωB97M-V": -0.82}, {"member": "SiMe₃(NEt₂) [(diethylamino)trimethylsilane]", "r²SCAN+rVV10": -1.06, "rev-vdW-DF2": -0.99, "optB88-vdW": -1.25, "HSE06-D3(BJ)": -1.11, "ωB97M-V": -1.01}, {"member": "SiMe₃(NHSiMe₃) [hexamethyldisilazane]", "r²SCAN+rVV10": -1.11, "optB88-vdW": -1.38, "HSE06-D3(BJ)": -1.26}, {"member": "SiMe₃(NMe₂) [(dimethylamino)trimethylsilane]", "rev-vdW-DF2": -1.06, "optB88-vdW": -1.3, "HSE06-D3(BJ)": -1.18, "ωB97M-V": -1.06}, {"member": "SiMe₃(OMe) [methoxytrimethylsilane]", "r²SCAN+rVV10": -1.04, "rev-vdW-DF2": -0.98, "optB88-vdW": -1.25, "HSE06-D3(BJ)": -1.13, "ωB97M-V": -1.09}, {"member": "SiMe₃Cl [chlorotrimethylsilane]", "r²SCAN+rVV10": -0.83, "rev-vdW-DF2": -0.82, "optB88-vdW": -1.07, "HSE06-D3(BJ)": -0.99, "ωB97M-V": -0.87}, {"member": "SiPh(OMe)₃ [trimethoxy(phenyl)silane]", "r²SCAN+rVV10": -1.46, "rev-vdW-DF2": -1.38, "optB88-vdW": -1.76, "HSE06-D3(BJ)": -1.63, "ωB97M-V": -1.53}, {"member": "acetone", "r²SCAN+rVV10": -1.16, "rev-vdW-DF2": -1.14, "optB88-vdW": -1.3, "HSE06-D3(BJ)": -1.2, "ωB97M-V": -1.14}, {"member": "aniline", "r²SCAN+rVV10": -1.13, "rev-vdW-DF2": -1.03, "optB88-vdW": -1.3, "HSE06-D3(BJ)": -1.16, "ωB97M-V": -1.17}, {"member": "benzaldehyde", "r²SCAN+rVV10": -1.34, "rev-vdW-DF2": -1.26, "optB88-vdW": -1.52, "HSE06-D3(BJ)": -1.42, "ωB97M-V": -1.31}, {"member": "benzotriazole", "r²SCAN+rVV10": -1.44, "rev-vdW-DF2": -1.39, "optB88-vdW": -1.66, "HSE06-D3(BJ)": -1.55, "ωB97M-V": -1.43}, {"member": "butanal", "r²SCAN+rVV10": -1.19, "rev-vdW-DF2": -1.14, "optB88-vdW": -1.36, "HSE06-D3(BJ)": -1.23, "ωB97M-V": -1.19}, {"member": "ethanedithiol [1,2-ethanedithiol]", "r²SCAN+rVV10": -0.89, "rev-vdW-DF2": -0.89, "HSE06-D3(BJ)": -1.02, "ωB97M-V": -0.88}, {"member": "hexyne [3-hexyne]", "r²SCAN+rVV10": -0.88, "rev-vdW-DF2": -0.83, "optB88-vdW": -1.01, "HSE06-D3(BJ)": -0.93, "ωB97M-V": -0.86}, {"member": "iPrOH [isopropanol]", "r²SCAN+rVV10": -1.09, "rev-vdW-DF2": -1.05, "optB88-vdW": -1.22, "HSE06-D3(BJ)": -1.11, "ωB97M-V": -1.06}, {"member": "imidazole", "r²SCAN+rVV10": -1.29, "rev-vdW-DF2": -1.28, "optB88-vdW": -1.43, "HSE06-D3(BJ)": -1.36, "ωB97M-V": -1.26}, {"member": "nPrCOOH [butanoic acid]", "r²SCAN+rVV10": -1.33, "rev-vdW-DF2": -1.25, "optB88-vdW": -1.48, "HSE06-D3(BJ)": -1.36, "ωB97M-V": -1.31}, {"member": "phenol", "r²SCAN+rVV10": -1.14, "rev-vdW-DF2": -1.07, "optB88-vdW": -1.32, "HSE06-D3(BJ)": -1.23, "ωB97M-V": -1.16}, {"member": "pyridine", "r²SCAN+rVV10": -1.17, "rev-vdW-DF2": -1.15, "optB88-vdW": -1.32, "HSE06-D3(BJ)": -1.28, "ωB97M-V": -1.12}, {"member": "pyrrole", "r²SCAN+rVV10": -0.9, "rev-vdW-DF2": -0.86, "optB88-vdW": -1.03, "HSE06-D3(BJ)": -0.96, "ωB97M-V": -0.9}, {"member": "tBuCOOH [pivalic acid]", "r²SCAN+rVV10": -1.32, "rev-vdW-DF2": -1.24, "optB88-vdW": -1.47, "HSE06-D3(BJ)": -1.36, "ωB97M-V": -1.3}, {"member": "thiophene", "r²SCAN+rVV10": -0.69, "rev-vdW-DF2": -0.65, "optB88-vdW": -0.84, "HSE06-D3(BJ)": -0.81, "ωB97M-V": -0.71}, {"member": "toluidine [p-toluidine]", "r²SCAN+rVV10": -1.15, "rev-vdW-DF2": -1.1, "optB88-vdW": -1.37, "HSE06-D3(BJ)": -1.28, "ωB97M-V": -1.18}, {"member": "triazole [1,2,4-triazole]", "r²SCAN+rVV10": -1.26, "rev-vdW-DF2": -1.18, "optB88-vdW": -1.33, "HSE06-D3(BJ)": -1.24, "ωB97M-V": -1.26}]}, {"quantity": "the energy of the fastest reaction's top, from the reactants, in eV", "methods_and_checks": ["Plane-wave PAW DFT on slabs in the DFT code. Learned potentials proposed the structures, r²SCAN+rVV10 converged them, and any other method is a single point on those. Energies have no zero-point terms. The fastest of the searched reactions is taken for each member, by transition-state theory at 250 °C and 10 Pa, so its sort can change along the series. No rate can exceed the gas's collisions with a site. A star marks what is bound to the surface, and an amorphous face is one small patch, whose sites may not be typical. A product can fall back until its by-product leaves, or until a further step uses it up, which is assumed to take a second. An H atom that splits off an arriving molecule on a metal is assumed not to return. This method's transition states missed our check against measurements: r²SCAN+rVV10 put 18 of 19, mostly of small molecules on silicon and metals, lower against the gas than experiments do, and was off by 0.38 eV on average (76% of their mean size, or 3.7 decades in a rate at 250 °C), and rev-vdW-DF2 by 0.30 eV (59%). A second check judged r²SCAN+rVV10's mean errors by pass marks that we fixed beforehand. Its measurements are mostly of small molecules, and its desorptions mostly of weakly bound ones, near 200 K. The 55 free-energy barriers to desorption from metals were 22% off, mostly too high, which passes, but is no better than guessing one value for all (rev-vdW-DF2 was 30% off, mostly too low, and misses). Without Au and Ag r²SCAN+rVV10's error is 32%, which would miss. The 31 on bare oxides and graphite were 18% off, which passes (rev-vdW-DF2 was 29% off, and misses). The 20 prefactors of desorption were 1.5 decades off, mostly too high, which only just passes, but is no better than guessing one value for all. The 16 free-energy barriers to a first reaction on metals were 26% off, mostly too low, which misses (rev-vdW-DF2 was 26% off, mostly too low, and misses). The 14 free-energy barriers to a layer's decomposition on metals were 51% off, mostly too high, which misses, and is no better than guessing one value for all (rev-vdW-DF2 was 50% off, and misses). The worst was four times too high, in a perfect layer that left its fragments no free site, and 3 more layers gave no value. The 10 chances that a precursor reacts at a collision were 4.2 decades off, too high in 8, which misses, and is no better than guessing one value for all (rev-vdW-DF2 was 4.0 decades off, too high in 8, and misses). About half of those references are our estimates from the dose that saturates a face, whereas the calculation is for its best site. The 12 chances that H₂ or CH₄ reacts at a collision with a metal were 1.6 decades off, too high in 12, which passes (rev-vdW-DF2 was 1.0 decades off, too high in 10, and passes). The 43 full layers' densities were 27% off, which misses. On metals the outcome was right for 42 of 43 molecules that react on heating, and 18 of 27 that leave whole, which misses. Another 5 of its slowest cases hadn't ended. No rate was checked for a precursor of Mo, Ru or Hf, on a native oxide, or for any precursor on a layer. These are calculated steps on ideal slabs, and no forecast of whether or where a film grows, even where the methods agree. A rule that we built on such steps called 22 of 50 published cases of selective deposition rightly (44%), where always saying “no selectivity” gets 25."], "members": [{"member": "APTES [(3-aminopropyl)triethoxysilane]", "note": "APTES → SiC₉H₂₃NO₃(H)*, with what it took from the face in brackets. A path with no barrier was found."}, {"member": "AcOH [acetic acid]", "note": "OH* + AcOH → OAc* + H₂O.", "r²SCAN+rVV10": -0.02, "rev-vdW-DF2": 0.04, "optB88-vdW": -0.04, "HSE06-D3(BJ)": 0.04, "ωB97M-V": 0.09}, {"member": "BuCCH [1-hexyne]", "note": "O–H* + BuCCH → O–(BuCCH·H)*.", "r²SCAN+rVV10": 0.55, "rev-vdW-DF2": 0.51, "optB88-vdW": 0.31, "HSE06-D3(BJ)": 0.72, "ωB97M-V": 0.89}, {"member": "BuCHCH₂ [1-hexene]", "note": "O–H* + BuCHCH₂ → O–(BuCHCH₂·H)*. Its saddle is DFT's version of a proposed path's top, and wasn't joined to the reactants and the product, so a higher one may lie on the way. ", "r²SCAN+rVV10": 0.73, "rev-vdW-DF2": 0.7, "optB88-vdW": 0.51, "HSE06-D3(BJ)": 0.83, "ωB97M-V": 0.96}, {"member": "BuCN [pentanenitrile]", "note": "O–H* + BuCN → O–(BuCN·H)*. Another proposed path, which might be lower, came to nothing in DFT.", "r²SCAN+rVV10": 0.55, "rev-vdW-DF2": 0.54, "optB88-vdW": 0.46, "HSE06-D3(BJ)": 0.73}, {"member": "BuNH₂ [butylamine]", "note": "OH* + BuNH₂ → C₄H₁₀N* + H₂O. Another proposed path, which might be lower, came to nothing in DFT. ", "r²SCAN+rVV10": 0.35, "rev-vdW-DF2": 0.36, "optB88-vdW": 0.27, "HSE06-D3(BJ)": 0.43, "ωB97M-V": 0.46}, {"member": "BuPO₃H₂ [butylphosphonic acid]", "note": "OH* + BuPO₃H₂ → O₂P(OH)Bu* + H₂O. Another reaction is quicker, but mostly turns back (BuPO₃H₂ → O₂P(OH)Bu* + H*, by O–H scission, opening one of the face's Si–O bonds).", "r²SCAN+rVV10": -0.66, "rev-vdW-DF2": -0.52, "optB88-vdW": -0.7, "HSE06-D3(BJ)": -0.65, "ωB97M-V": -0.61}, {"member": "BuSH [butanethiol]", "note": "OH* + BuSH → SBu* + H₂O.", "r²SCAN+rVV10": 0.67, "rev-vdW-DF2": 0.68, "optB88-vdW": 0.47, "HSE06-D3(BJ)": 0.61, "ωB97M-V": 0.79}, {"member": "CF₃COOH [trifluoroacetic acid]", "note": "OH* + CF₃COOH → O₂CCF₃* + H₂O.", "r²SCAN+rVV10": 0.07, "rev-vdW-DF2": 0.17, "optB88-vdW": 0.06, "HSE06-D3(BJ)": 0.19, "ωB97M-V": 0.2}, {"member": "CF₃C₂H₄SH [3,3,3-trifluoropropanethiol]", "note": "OH* + CF₃C₂H₄SH → C₃H₄F₃S* + H₂O. Its top has no imaginary vibration among the atoms that were moved, so it's very flat, or needs more of the face to move.", "r²SCAN+rVV10": 0.67, "rev-vdW-DF2": 0.71, "optB88-vdW": 0.49, "HSE06-D3(BJ)": 0.67, "ωB97M-V": 0.77}, {"member": "EtI [iodoethane]", "note": "O–H* + EtI → O–C₂H₅* + HI.", "r²SCAN+rVV10": 1.26, "rev-vdW-DF2": 1.24, "optB88-vdW": 1.05, "HSE06-D3(BJ)": 1.34}, {"member": "EtOH [ethanol]", "note": "OH* + EtOH → OEt* + H₂O. A stretch of its way has no located saddle, and a higher one may lie there. One of its bonds parts where no saddle was located, so its saddle is that of another stage.", "r²SCAN+rVV10": 0.32, "rev-vdW-DF2": 0.36, "optB88-vdW": 0.32, "HSE06-D3(BJ)": 0.49, "ωB97M-V": 0.51}, {"member": "EtSH [ethanethiol]", "note": "OH* + EtSH → SEt* + H₂O.", "r²SCAN+rVV10": 0.92, "rev-vdW-DF2": 0.91, "optB88-vdW": 0.78, "HSE06-D3(BJ)": 0.86, "ωB97M-V": 1.03}, {"member": "FC₆H₄NH₂ [4-fluoroaniline]", "note": "OH* + FC₆H₄NH₂ → C₆H₅FN* + H₂O.", "r²SCAN+rVV10": 0.51, "rev-vdW-DF2": 0.51, "optB88-vdW": 0.35, "HSE06-D3(BJ)": 0.45, "ωB97M-V": 0.55}, {"member": "HBpin [pinacolborane]", "note": "O–H* + HBpin → O–B(pin)* + H₂.", "r²SCAN+rVV10": 0.23, "rev-vdW-DF2": 0.33, "optB88-vdW": 0.26, "HSE06-D3(BJ)": 0.31, "ωB97M-V": 0.48}, {"member": "HCOOH [formic acid]", "note": "OH* + HCOOH → O₂CH* + H₂O. A stretch of its way has no located saddle, and a higher one may lie there. Its top has no imaginary vibration among the atoms that were moved, so it's very flat, or needs more of the face to move.", "r²SCAN+rVV10": 0.02, "rev-vdW-DF2": 0.1, "optB88-vdW": 0.04, "HSE06-D3(BJ)": 0.09, "ωB97M-V": 0.06}, {"member": "Hacac [acetylacetone (enol)]", "note": "OH* + Hacac → acac* + H₂O. A stretch of its way has no located saddle, and a higher one may lie there. In r²SCAN+rVV10 its products lie 0.22 eV above that top, which can matter more to its rate.", "r²SCAN+rVV10": 0.2, "rev-vdW-DF2": 0.3, "optB88-vdW": 0.18, "HSE06-D3(BJ)": 0.27, "ωB97M-V": 0.28}, {"member": "HexSH [hexanethiol]", "note": "OH* + HexSH → C₆H₁₃S* + H₂O.", "r²SCAN+rVV10": 0.49, "rev-vdW-DF2": 0.43, "optB88-vdW": 0.19, "HSE06-D3(BJ)": 0.35, "ωB97M-V": 0.54}, {"member": "Hhfac [hexafluoroacetylacetone (enol)]", "note": "OH* + Hhfac → hfac* + H₂O. Another reaction is quicker, but mostly turns back (Hhfac → hfac* + H*, by O–H scission, opening one of the face's Si–O bonds).", "rev-vdW-DF2": 0.39, "optB88-vdW": 0.13, "HSE06-D3(BJ)": 0.43, "ωB97M-V": 0.36}, {"member": "Hthd [2,2,6,6-tetramethyl-3,5-heptanedione (enol)]", "note": "OH* + Hthd → thd* + H₂O.", "r²SCAN+rVV10": -0.06, "rev-vdW-DF2": 0.06, "optB88-vdW": -0.31, "HSE06-D3(BJ)": -0.03, "ωB97M-V": -0.05}, {"member": "IMe [1,3-dimethylimidazol-2-ylidene]", "note": "O–H* + IMe → O* and (IMe·H)*. A path with no barrier was found."}, {"member": "IiPr [1,3-diisopropylimidazol-2-ylidene]", "note": "O–H* + IiPr → O* and (IiPr·H)*. A path with no barrier was found."}, {"member": "MeSH [methanethiol]", "note": "OH* + MeSH → SMe* + H₂O.", "rev-vdW-DF2": 1.04, "optB88-vdW": 1.06, "HSE06-D3(BJ)": 1.1, "ωB97M-V": 1.35}, {"member": "MeSO₃H [methanesulfonic acid]", "note": "OH* + MeSO₃H → O₃SMe* + H₂O. In r²SCAN+rVV10 its products lie 0.20 eV above that top, which can matter more to its rate.", "r²SCAN+rVV10": -0.6, "rev-vdW-DF2": -0.46, "optB88-vdW": -0.58, "HSE06-D3(BJ)": -0.57, "ωB97M-V": -0.53}, {"member": "OctSH [1-octanethiol]", "note": "OH* + OctSH → C₈H₁₇S* + H₂O. Its cell is the wider one.", "r²SCAN+rVV10": 0.71, "rev-vdW-DF2": 0.66, "optB88-vdW": 0.4, "HSE06-D3(BJ)": 0.64, "ωB97M-V": 0.88}, {"member": "PhCOOH [benzoic acid]", "note": "OH* + PhCOOH → C₇H₅O₂* + H₂O. Its top has no imaginary vibration among the atoms that were moved, so it's very flat, or needs more of the face to move.", "r²SCAN+rVV10": -0.32, "optB88-vdW": -0.43, "HSE06-D3(BJ)": -0.33, "ωB97M-V": -0.25}, {"member": "PhPO₃H₂ [phenylphosphonic acid]", "note": "OH* + PhPO₃H₂ → C₆H₆O₃P* + H₂O. In r²SCAN+rVV10 its products lie 0.24 eV above that top, which can matter more to its rate.", "r²SCAN+rVV10": -0.86, "rev-vdW-DF2": -0.75, "optB88-vdW": -0.98, "HSE06-D3(BJ)": -0.94, "ωB97M-V": -0.79}, {"member": "PhSH [benzenethiol]", "note": "OH* + PhSH → SPh* + H₂O. Another reaction is quicker, but mostly turns back (PhSH → SPh* + H*, by S–H scission, opening one of the face's Si–O bonds).", "r²SCAN+rVV10": 0.89, "rev-vdW-DF2": 0.91, "optB88-vdW": 0.76, "HSE06-D3(BJ)": 0.76, "ωB97M-V": 0.98}, {"member": "Si(nBu)(OH)₃ [butyltrihydroxysilane]", "note": "Si(nBu)(OH)₃ → C₄H₁₁O₃Si* + H*, by O–H scission, opening one of the face's Si–O bonds. ", "r²SCAN+rVV10": -0.44, "rev-vdW-DF2": -0.28, "optB88-vdW": -0.53, "HSE06-D3(BJ)": -0.51, "ωB97M-V": -0.39}, {"member": "Si(nPr)(OMe)₃ [trimethoxy(propyl)silane]", "note": "O–H* + Si(nPr)(OMe)₃ → O–Si(nPr)(OMe)₂* + MeOH.", "r²SCAN+rVV10": -0.06, "rev-vdW-DF2": -0.04, "optB88-vdW": -0.26, "HSE06-D3(BJ)": -0.07, "ωB97M-V": -0.01}, {"member": "Si(nPr)Cl₃ [trichloro(propyl)silane]", "note": "O–H* + Si(nPr)Cl₃ → O–Si(nPr)Cl₂* + HCl.", "r²SCAN+rVV10": 0.46, "rev-vdW-DF2": 0.51, "optB88-vdW": 0.36, "HSE06-D3(BJ)": 0.39, "ωB97M-V": 0.45}, {"member": "SiH₃(nBu) [butylsilane]", "note": "O–H* + SiH₃(nBu) → O–SiH₂(nBu)* + H₂.", "r²SCAN+rVV10": 0.77, "rev-vdW-DF2": 0.82, "optB88-vdW": 0.59, "HSE06-D3(BJ)": 0.78, "ωB97M-V": 0.98}, {"member": "SiMe(NMe₂)₃ [tris(dimethylamino)(methyl)silane]", "note": "O–H* + SiMe(NMe₂)₃ → O–SiMe(NMe₂)₂* + HNMe₂. Another reaction is quicker, but mostly turns back (SiMe(NMe₂)₃ → SiC₇H₂₁N₃(H)*, with what it took from the face in brackets).", "r²SCAN+rVV10": -0.5, "rev-vdW-DF2": -0.43, "optB88-vdW": -0.78, "HSE06-D3(BJ)": -0.46, "ωB97M-V": -0.56}, {"member": "SiMe₂(C₂H₄CF₃)(NMe₂) [(dimethylamino)dimethyl(3,3,3-trifluoropropyl)silane]", "note": "O–H* + SiMe₂(C₂H₄CF₃)(NMe₂) → O–SiMe₂(C₂H₄CF₃)* + HNMe₂. Its saddle is very loose, or another motion's.", "r²SCAN+rVV10": -0.69, "rev-vdW-DF2": -0.51, "optB88-vdW": -0.81, "HSE06-D3(BJ)": -0.54, "ωB97M-V": -0.67}, {"member": "SiMe₂(NMe₂)₂ [bis(dimethylamino)dimethylsilane]", "note": "O–H* + SiMe₂(NMe₂)₂ → O–SiMe₂(NMe₂)* + HNMe₂.", "r²SCAN+rVV10": -0.8, "rev-vdW-DF2": -0.68, "optB88-vdW": -0.99, "HSE06-D3(BJ)": -0.69, "ωB97M-V": -0.86}, {"member": "SiMe₂(nBu)(NMe₂) [butyl(dimethylamino)dimethylsilane]", "note": "O–H* + SiMe₂(nBu)(NMe₂) → O–SiMe₂(nBu)* + HNMe₂. Another reaction is quicker, but mostly turns back (SiMe₂(nBu)(NMe₂) → SiC₈H₂₁N(H)*, with what it took from the face in brackets).", "r²SCAN+rVV10": -0.66, "rev-vdW-DF2": -0.57, "optB88-vdW": -0.87, "HSE06-D3(BJ)": -0.65, "ωB97M-V": -0.68}, {"member": "SiMe₂(nOct)(NMe₂) [(dimethylamino)dimethyl(octyl)silane]", "note": "O–H* + SiMe₂(nOct)(NMe₂) → O–SiMe₂(nOct)* + HNMe₂. Its top is the highest structure on the lowest way through all that DFT's search calculated, and may be no true saddle. Its cell is the wider one. The bound molecule comes within 2.9 Å of its periodic image, so its energy includes that contact.", "r²SCAN+rVV10": -0.65, "rev-vdW-DF2": -0.59, "optB88-vdW": -1.04, "HSE06-D3(BJ)": -0.7, "ωB97M-V": -0.76}, {"member": "SiMe₂(tBu)(NMe₂) [(tert-butyl)(dimethylamino)dimethylsilane]", "note": "O–H* + SiMe₂(tBu)(NMe₂) → O–SiMe₂(tBu)* + HNMe₂. Another proposed path, which might be lower, came to nothing in DFT.", "r²SCAN+rVV10": -0.3, "rev-vdW-DF2": -0.29, "optB88-vdW": -0.57, "HSE06-D3(BJ)": -0.33, "ωB97M-V": -0.35}, {"member": "SiMe₂Cl₂ [dichlorodimethylsilane]", "note": "O–H* + SiMe₂Cl₂ → O–SiMe₂Cl* + HCl.", "r²SCAN+rVV10": 0.21, "rev-vdW-DF2": 0.29, "optB88-vdW": 0.15, "ωB97M-V": 0.23}, {"member": "SiMe₃(NEt₂) [(diethylamino)trimethylsilane]", "note": "O–H* + SiMe₃(NEt₂) → O–SiMe₃* + HNEt₂.", "r²SCAN+rVV10": -0.66, "rev-vdW-DF2": -0.6, "optB88-vdW": -0.91, "HSE06-D3(BJ)": -0.68, "ωB97M-V": -0.68}, {"member": "SiMe₃(NHSiMe₃) [hexamethyldisilazane]", "note": "O–H* + SiMe₃(NHSiMe₃) → O–SiMe₃* + SiMe₃(NH₂).", "r²SCAN+rVV10": -0.58, "rev-vdW-DF2": -0.56, "optB88-vdW": -0.88, "HSE06-D3(BJ)": -0.66, "ωB97M-V": -0.6}, {"member": "SiMe₃(NMe₂) [(dimethylamino)trimethylsilane]", "note": "O–H* + SiMe₃(NMe₂) → O–SiMe₃* + HNMe₂. Its top is a saddle that a separate search of ours found, and wasn't converged again here.", "r²SCAN+rVV10": -0.64, "rev-vdW-DF2": -0.59, "optB88-vdW": -0.87, "HSE06-D3(BJ)": -0.64, "ωB97M-V": -0.68}, {"member": "SiMe₃(OMe) [methoxytrimethylsilane]", "note": "O–H* + SiMe₃(OMe) → O–SiMe₃* + MeOH.", "r²SCAN+rVV10": 0.4, "rev-vdW-DF2": 0.43, "optB88-vdW": 0.25, "HSE06-D3(BJ)": 0.41, "ωB97M-V": 0.37}, {"member": "SiMe₃Cl [chlorotrimethylsilane]", "note": "O–H* + SiMe₃Cl → O–SiMe₃* + HCl.", "r²SCAN+rVV10": 0.54, "rev-vdW-DF2": 0.59, "optB88-vdW": 0.47, "HSE06-D3(BJ)": 0.58, "ωB97M-V": 0.58}, {"member": "SiPh(OMe)₃ [trimethoxy(phenyl)silane]", "note": "O–H* + SiPh(OMe)₃ → O–SiPh(OMe)₂* + MeOH.", "r²SCAN+rVV10": -0.11, "rev-vdW-DF2": -0.04, "optB88-vdW": -0.4, "HSE06-D3(BJ)": -0.14, "ωB97M-V": -0.11}, {"member": "acetone", "note": "O–H* + acetone → O–(acetone·H)*.", "r²SCAN+rVV10": 0.2, "rev-vdW-DF2": 0.25, "optB88-vdW": 0.2, "HSE06-D3(BJ)": 0.4, "ωB97M-V": 0.48}, {"member": "aniline", "note": "OH* + aniline → NHPh* + H₂O. Its top is a saddle that a separate search of ours found, and wasn't converged again here.", "r²SCAN+rVV10": 0.53, "rev-vdW-DF2": 0.51, "optB88-vdW": 0.38, "HSE06-D3(BJ)": 0.51, "ωB97M-V": 0.64}, {"member": "benzaldehyde", "note": "O–H* + benzaldehyde → O–(benzaldehyde·H)*.", "r²SCAN+rVV10": 0.11, "rev-vdW-DF2": 0.07, "optB88-vdW": -0.18, "HSE06-D3(BJ)": 0.1, "ωB97M-V": 0.23}, {"member": "benzotriazole", "note": "OH* + benzotriazole → C₆H₄N₃* + H₂O. In r²SCAN+rVV10 its products lie 0.28 eV above that top, which can matter more to its rate.", "r²SCAN+rVV10": -0.09, "rev-vdW-DF2": -0.09, "optB88-vdW": -0.25, "HSE06-D3(BJ)": -0.1, "ωB97M-V": 0.06}, {"member": "butanal", "note": "O–H* + butanal → O–(butanal·H)*.", "r²SCAN+rVV10": 0.0, "rev-vdW-DF2": 0.01, "optB88-vdW": -0.12, "HSE06-D3(BJ)": 0.12}, {"member": "ethanedithiol [1,2-ethanedithiol]", "note": "OH* + ethanedithiol → C₂H₅S₂* + H₂O. Another reaction is quicker, but mostly turns back (ethanedithiol → C₂H₅S₂* + H*, by S–H scission, opening one of the face's Si–O bonds).", "r²SCAN+rVV10": 0.71, "rev-vdW-DF2": 0.73, "optB88-vdW": 0.65, "HSE06-D3(BJ)": 0.67, "ωB97M-V": 0.94}, {"member": "hexyne [3-hexyne]", "note": "O–H* + hexyne → O–(hexyne·H)*.", "r²SCAN+rVV10": 0.68, "rev-vdW-DF2": 0.64, "optB88-vdW": 0.51, "HSE06-D3(BJ)": 0.88, "ωB97M-V": 1.02}, {"member": "iPrOH [isopropanol]", "note": "OH* + iPrOH → OiPr* + H₂O. Another reaction is quicker, but mostly turns back (iPrOH → OiPr* + H*, by O–H scission, opening one of the face's Si–O bonds).", "r²SCAN+rVV10": 0.35, "rev-vdW-DF2": 0.39, "optB88-vdW": 0.32, "HSE06-D3(BJ)": 0.52, "ωB97M-V": 0.53}, {"member": "imidazole", "note": "OH* + imidazole → N₂C₃H₃* + H₂O.", "r²SCAN+rVV10": 0.8, "rev-vdW-DF2": 0.78, "optB88-vdW": 0.7, "ωB97M-V": 0.91}, {"member": "nPrCOOH [butanoic acid]", "note": "OH* + nPrCOOH → C₄H₇O₂* + H₂O.", "r²SCAN+rVV10": -0.23, "rev-vdW-DF2": -0.18, "optB88-vdW": -0.35, "ωB97M-V": -0.14}, {"member": "phenol", "note": "OH* + phenol → OPh* + H₂O.", "r²SCAN+rVV10": 0.38, "rev-vdW-DF2": 0.38, "optB88-vdW": 0.2, "HSE06-D3(BJ)": 0.35, "ωB97M-V": 0.42}, {"member": "pyrrole", "note": "OH* + pyrrole → NC₄H₄* + H₂O. Its top is the highest structure on the lowest way through all that DFT's search calculated, and may be no true saddle.", "r²SCAN+rVV10": 0.81, "rev-vdW-DF2": 0.81, "optB88-vdW": 0.69, "HSE06-D3(BJ)": 0.82, "ωB97M-V": 0.9}, {"member": "tBuCOOH [pivalic acid]", "note": "OH* + tBuCOOH → O₂CtBu* + H₂O. One of its bonds parts where no saddle was located, so its saddle is that of another stage.", "r²SCAN+rVV10": -0.11, "rev-vdW-DF2": -0.04, "HSE06-D3(BJ)": -0.1, "ωB97M-V": -0.08}, {"member": "toluidine [p-toluidine]", "note": "OH* + toluidine → C₇H₈N* + H₂O. Another reaction is quicker, but mostly turns back (toluidine → C₇H₈N* + H*, by N–H scission, opening one of the face's Si–O bonds).", "r²SCAN+rVV10": 0.57, "rev-vdW-DF2": 0.57, "optB88-vdW": 0.4, "HSE06-D3(BJ)": 0.49, "ωB97M-V": 0.64}, {"member": "triazole [1,2,4-triazole]", "note": "OH* + triazole → C₂H₂N₃* + H₂O. In r²SCAN+rVV10 its products lie 0.39 eV above that top, which can matter more to its rate.", "r²SCAN+rVV10": 0.11, "rev-vdW-DF2": 0.15, "optB88-vdW": 0.06, "HSE06-D3(BJ)": 0.16, "ωB97M-V": 0.16}]}, {"quantity": "the fastest reaction's effective free-energy barrier G at 250 °C and 10 Pa, in eV, such that its rate for a site is (kT/h) exp(−G/kT)"}, {"quantity": "the fastest reaction's barrier from the bound molecule, in eV"}]}